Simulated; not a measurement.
{"formula": "ZrAl2", "space_group": "P6_3/mmc", "property": "relaxed structure and ground state", "method": {"name": "r²SCAN+rVV10", "program": "dft", "in_general": "The crystal is relaxed with density functional theory in a plane-wave PAW code, using r²SCAN+rVV10, with spin. That is r²SCAN, a meta-GGA functional, with the nonlocal rVV10 term for dispersion forces. DFT starts from a learned potential's guess (PET-MAD or PET-OMat) where that lies near the starting structure, and from the starting structure too where the guess goes far. A few collinear magnetic orders are tried wherever a moment survives, and the relaxation keeps the starting symmetry unless such an order lowers it. All this is at 0 K, for perfectly ordered crystals, without zero-point energy, spin–orbit coupling or a Hubbard U."}, "structure": {"cell": {"a": 5.274, "c": 8.714}, "sites": [["Zr", "4f", "1/3", "2/3", 0.0646], ["Al", "2a", 0, 0, 0], ["Al", "6h", 0.8292, 0.6584, 0.25]], "relaxed_in": "r²SCAN+rVV10", "starting_structure": "a calculated one from the Materials Project", "before_relaxation": {"space_group": "P6_3/mmc", "cell": {"a": 5.276, "c": 8.739}, "sites": [["Zr", "4f", "1/3", "2/3", 0.0651], ["Al", "2a", 0, 0, 0], ["Al", "6h", 0.8293, 0.6586, 0.25]]}}, "values": {"volume_Å3_per_atom": 17.49, "density_g_per_cm3": 4.59, "formation_energy_eV_per_atom": -0.608, "cohesive_energy_eV_per_atom": 5.1, "band_gap_eV": 0.0, "magnetic_order": "none"}, "notes_on_the_results": {"notes": ["Relaxed ZrAl₂: space group P6_3/mmc, 12 atoms in the primitive cell, 17.49 Å³ per atom, 4.59 g/cm³", "Neighbours: Zr has 12 Al (6 at 3.09, 3 at 3.10 and 3 at 3.12 Å) and 4 Zr (1 at 3.23 and 3 at 3.25 Å). Al1 has 6 Al at 2.68 Å and 6 Zr at 3.10 Å [icosahedron]. Al2 has 6 Al (2 at 2.57, 2 at 2.68 and 2 at 2.70 Å) and 6 Zr (4 at 3.09 and 2 at 3.12 Å) [icosahedron].", "Formation energy: −0.608 eV per atom, from ω-Zr (space group P6/mmm, lower in r²SCAN+rVV10 than its usual form) and fcc Al (space group Fm-3m).", "Cohesive energy: 5.10 eV per atom, from free atoms. The elements' own are Zr 5.98, Al 3.74. The calculated values leave out spin–orbit coupling, which lowers the cohesive energy of this crystal by 0.04 eV per atom, to 5.06. That estimate has only the changes in the elements' own cohesive energies.", "Magnetism: no moments. No lower state came from starting with parallel spins.", "Band gap (r²SCAN+rVV10): none, so it is a metal. The density of states at the Fermi level, averaged over about 0.1 eV, is 0.31 per eV per atom."]}, "run_times": {"this_calculation": ["r²SCAN+rVV10 single point, 5 runs (12 atoms): from 4 s (196 k-points, light settings) to 14 s (196 k-points, spin-polarised, light settings) on 4 vCPUs, summing to 55 s.", "r²SCAN+rVV10 relaxation (12 atoms, 245 k-points, 5 steps): 6 s on 16 vCPUs (AMD EPYC).", "r²SCAN+rVV10 single point with band energies (12 atoms, 320 k-points, bands at 125 k-points): 6 s on 16 vCPUs (AMD EPYC).", "Together these used 6.9 vCPU-minutes."]}}